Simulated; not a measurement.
{"formula": "SrSnO3", "space_group": "R-3c", "property": "lattice thermal conductivity", "of": {"temperature_K": 600}, "method": {"name": "the phonons' Boltzmann equation by relaxation times, with three-phonon and isotope scattering, and wave-like tunnelling between branches, on forces from r²SCAN", "program": "The DFT code and phono3py 4.13, with our own scripts for the force constants", "known_error": "In our tests near 300 K, some in PBEsol, crystals that were too anharmonic for this method or had imaginary modes came out at 0.3 to 4 times the measured value."}, "notes": ["The crystal is taken as perfectly ordered, and any mixing of its elements on one kind of site, as in a solid solution, would usually lower the conductivity, and greatly if their masses differ widely.", "Wavevectors q are in the reciprocal axes of the conventional cell.", "The values leave out spin–orbit coupling.", "The remaining notes are on the crystal's structure and ground state.", "The gap in r²SCAN is typically 20 to 30% too narrow, by our tests."], "caution": "Some of these results are doubtful; see the notes after them.", "values": {"conductivity_W_per_m_K": null}, "structure": {"cell": {"a": 5.75, "c": 13.9}, "sites": [["Sr", "6a", 0, 0, 0.25], ["Sn", "6b", 0, 0, 0], ["O", "18e", 0.4389, 0, 0.25]], "relaxed_in": "r²SCAN", "starting_structure": "a calculated one from the Open Quantum Materials Database"}, "ground_state": {"method": "r²SCAN", "program": "dft", "energy_above_hull_meV_per_atom": 0, "magnetic_order": "none"}, "notes_on_the_results": {"notes": ["The conductivity isn't settled, since the fitted force constants give imaginary phonons, among them one of 23i cm⁻¹ at q = (1/12, 1/12, 0) (in the Brillouin zone of R-3c), with 60% of its kinetic energy on O, 21% on Sr and 19% on Sn, so the crystal may be unstable at 0 K in this method, though the error from the fit or the k-points can be as large in a soft mode.", "With the imaginary modes simply left out, phono3py gives 1.8 W/(m K) at 600 K, as a mean over directions, with principal values from 1.7 to 1.8. That is by relaxation times and tunnelling, and without four-phonon scattering. It may be far off, and counts as no value. In our test in DFT, five real crystals with modes of up to 110i cm⁻¹ came out at 0.3 to 1.9 times their measured conductivities.", "Its harmonic spectrum, by frozen waves, leaves it unsettled whether any mode is imaginary. The lowest came out at 4i cm⁻¹ at Γ."]}, "run_times": {"this_property": ["Drawing of randomly displaced supercells: 1 s on 4 vCPUs (AMD EPYC).", "r²SCAN single point, 76 runs: from 10 s (30 atoms, 9 k-points) to 24 s (50 atoms, 2×2×2 k-mesh) on 4 vCPUs (AMD EPYC), summing to 22 min.", "r²SCAN single point, 24 runs (50 atoms): from 5 s (9 k-points) to 12 s (12 k-points) on 16 vCPUs, summing to 3.4 min.", "r²SCAN DFPT permittivity and Born charges with their ground state (10 atoms, 5×5×5 k-mesh, further k-points of its own for the field's response): 12 s on 16 vCPUs (AMD EPYC).", "phono3py, harmonic phonons, after a fit of force constants to given forces (10 atoms, 1,215 q-points): 16 s on 16 vCPUs (Intel Xeon).", "phono3py, phonon Boltzmann transport by relaxation times with three-phonon scattering, after a fit of force constants to given forces (10 atoms, 1,215 q-points): 91 s on 16 vCPUs (Intel Xeon).", "Together these used 2.9 vCPU-hours."]}}